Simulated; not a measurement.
{"formula": "Ba3InB9O18", "space_group": "P6_3/m", "property": "dielectric response", "method": {"name": "r²SCAN perturbation theory, at 0 K", "program": "dft", "known_error": "In our tests against measurements, in r²SCAN, electronic permittivities of main-group and closed-shell compounds were typically 4% too high (65 crystals)."}, "notes": ["The indices and the reflectance, at normal incidence, hold well below the gap and above the vibrations, and the polarisability is by Clausius and Mossotti's relation. A single permittivity is a mean over directions, and the single index and the reflectance follow from the mean electronic permittivity. The principal indices are listed lowest first, and the birefringence is their spread.", "Tensors have x along a and y in the plane of a and b, and a Born tensor is that of the atom at its site's listed position, with a row for each direction of the field. An element's sites are numbered in the structure's order.", "The listed frequencies are harmonic, at Γ and transverse, with each degenerate set given once, and a negative one is imaginary. Stability away from Γ wasn't calculated.", "The remaining notes are on the crystal's structure and ground state.", "The gap in r²SCAN is typically 20 to 30% too narrow, by our tests."], "structure": {"cell": {"a": 7.169, "c": 16.518}, "sites": [["Ba", "2a", 0, 0, 0.25], ["Ba", "4f", "1/3", "2/3", 0.1276], ["In", "2b", 0, 0, 0], ["B", "6h", 0.4945, 0.1153, 0.25], ["B", "12i", 0.1672, 0.446, 0.5788], ["O", "6h", 0.0839, 0.4155, 0.25], ["O", "6h", 0.4567, 0.2899, 0.25], ["O", "12i", 0.0067, 0.2438, 0.5796], ["O", "12i", 0.1208, 0.6147, 0.5783]], "relaxed_in": "r²SCAN", "starting_structure": "a calculated one from the Materials Project"}, "values": {"static_permittivity": null, "electronic_permittivity": 2.88, "ionic_permittivity": null, "refractive_index": 1.7, "principal_refractive_indices": [1.623, 1.734, 1.734], "birefringence": 0.111, "reflectance_below_the_gap": 0.067, "electronic_polarisability_Å3_per_formula_unit": 33.8, "static_permittivity_tensor": null, "electronic_permittivity_tensor": [[3.01, 0, 0], [0, 3.01, 0], [0, 0, 2.63]], "born_charges_e": [{"site": "Ba1", "mean": 2.73, "tensor": [[2.94, 0, 0], [0, 2.94, 0], [0, 0, 2.3]]}, {"site": "Ba2", "mean": 2.73, "tensor": [[2.77, 0.04, 0], [-0.04, 2.77, 0], [0, 0, 2.65]]}, {"site": "In", "mean": 3.47, "tensor": [[3.57, 0.28, 0], [-0.28, 3.57, 0], [0, 0, 3.28]]}, {"site": "B1", "mean": 2.13, "tensor": [[2.38, 0.29, 0], [0.38, 2.98, 0], [0, 0, 1.04]]}, {"site": "B2", "mean": 2.14, "tensor": [[2.42, 0.18, 0], [0.39, 3.06, 0.02], [0.09, 0.23, 0.94]]}, {"site": "O1", "mean": -1.83, "tensor": [[-2.39, -0.27, 0], [-0.25, -1.7, 0], [0, 0, -1.41]]}, {"site": "O2", "mean": -1.66, "tensor": [[-1.43, 0.17, 0], [0.1, -2.64, 0], [0, 0, -0.92]]}, {"site": "O3", "mean": -1.77, "tensor": [[-1.49, -0.16, 0.13], [-0.19, -2.54, -0.22], [0.11, -0.34, -1.29]]}, {"site": "O4", "mean": -1.63, "tensor": [[-1.45, 0.26, 0], [0.17, -2.61, 0.02], [0.01, 0.03, -0.81]]}], "infrared_active_frequencies_cm-1": [-34, 78, 93, 110, 129, 148, 164, 175, 195, 197, 265, 275, 329, 406, 425, 486, 509, 598, 660, 684, 685, 758, 785, 964, 977, 1117, 1219, 1260, 1404, 1432, 1508], "permittivity_that_each_adds": null, "other_optical_frequencies_cm-1": [34, 41, 43, 69, 70, 83, 90, 98, 115, 118, 121, 125, 128, 147, 162, 163, 164, 164, 171, 180, 182, 188, 189, 194, 197, 201, 217, 227, 229, 229, 229, 246, 268, 294, 341, 341, 346, 406, 418, 419, 425, 486, 499, 500, 508, 596, 597, 600, 612, 612, 640, 640, 663, 663, 663, 664, 664, 686, 699, 700, 734, 742, 752, 758, 784, 785, 785, 786, 786, 965, 969, 971, 978, 1117, 1118, 1118, 1125, 1125, 1228, 1233, 1251, 1269, 1388, 1388, 1407, 1430, 1502, 1521, 1530, 1544, 1547], "highest_polar_longitudinal_frequency_cm-1": 1526}, "ground_state": {"method": "r²SCAN", "program": "dft", "energy_above_hull_meV_per_atom": 4, "magnetic_order": "none"}, "notes_on_the_results": {"notes": ["The static permittivity is too unsure to count as a result. A vibration at Γ is imaginary, at 34i cm⁻¹, so in r²SCAN the crystal would distort, unless zero-point motion or heat holds it. The ions' response holds only at a minimum. Moving the atoms along the vibration at 34i cm⁻¹ would lower the space group to P6_3. From the electrons and the real vibrations alone, the static permittivity would be 8.10 in the plane of a and b and 5.95 along c, with a mean of 7.39. That leaves out a polar vibration that came out imaginary or at zero, so a real crystal's value may be far higher for a field along that vibration's dipole.", "The lowest optical vibration's kinetic energy is 83% Ba and 13% O, and the highest one's 74% B and 26% O.", "By site, the lowest vibration's kinetic energy is 80% Ba1.", "The structure's symmetry forbids piezoelectricity."]}, "run_times": {"this_property": ["r²SCAN DFPT Γ-point phonons, permittivity and Born charges with their ground state (62 atoms, 32 k-points, further k-points of its own for the field's response): 6.0 min on 16 vCPUs (AMD EPYC)."]}}